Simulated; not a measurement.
{"property": "adsorption energy", "adsorbate": "SiMe3(NMe2)", "adsorbate_name": "(dimethylamino)trimethylsilane", "adsorbate_formula": "C5H15NSi", "surface": "a free monolayer of MoSe₂", "series": ["Adsorption of SiMe3(NMe2) on layered materials, changing the material"], "definition": "The energy of the slab with one adsorbate, less those of the relaxed clean slab and the free adsorbate, so that a negative one means binding. It has no zero-point, thermal or spin–orbit term.", "method": "Plane-wave PAW DFT, with a dipole correction and Gaussian smearing of 0.01 eV, extrapolated to none. r²SCAN+rVV10 relaxed the slabs at a cutoff of 570 eV with a shifted 2×2 mesh. rev-vdW-DF2, RPBE-D3, HSE06-D3 and ωB97M-V are self-consistent single points on those structures, at 510 eV (570 for ωB97M-V). D3 is the dftd3 library's, with zero damping for RPBE and Becke–Johnson damping for HSE06. The free adsorbate is in a box, at Γ, relaxed from a conformer that the learned potential OrbMol chose. The DFT code's cutoffs are the middle of a smooth edge, and its single points have its search for lower electronic states. The slab's runs have no spin, and that with the adsorbate was tested for a magnetic state.", "slab": "The sheet has the bulk crystal's lattice, and one atom is held so that it can't drift. Its cell has 32 Se and 16 Mo, and one adsorbate on one side, which is 0.66 per nm².", "search": "The learned potential PET-MAD with D3 and another learned potential proposed poses from 240 starts and 48 further moves. DFT took a few steps in 10 trials, and went on to relax 3. The search was for the whole molecule, and didn't look for its reactions, whose products may lie much lower. Starts were put in contact, so a barrier may lie between the gas and a structure here.", "known_errors": "Against 9 measured energies of hydrocarbons, N₂ and CO on graphite or graphene, r²SCAN+rVV10 passed our check. It missed them by 0.01 eV on average (3% of their mean), and changes between like cases by 0.02 eV (7%). The other methods' errors in the energies were 6% in rev-vdW-DF2 and 6% in RPBE-D3. None of those adsorbates had Si, so this case counts as unchecked. In 76 adsorptions of molecules on silicon and, less often, its oxide and nitride, mostly weak ones, the mean differences from our values corrected to CCSD(T) were 8% (0.05 eV) for r²SCAN+rVV10, 10% for rev-vdW-DF2, 12% for ωB97M-V, 15% for RPBE-D3 and 17% for HSE06-D3. In 70 random cases, two searches that were at least as thorough as this one differed by over 0.05 eV in five (by up to 1.2 eV, or about 50%), and in a sixth only one of them found a minimum with the molecule whole. So a lower structure is missed in a few per cent or more. In 25 cases, 1.3 to 2 times the area moved the energy by 0.02 eV on average (1%), and 0.19 at most. In 27 cases on nine crystalline faces, a slab half as thick again moved it by 0.01 eV on average (1%) and 0.08 at most, but on rutile TiO₂(110) the thickness moved it by up to 0.3 eV (12%).", "adsorption_energy_eV": {"r²SCAN+rVV10": -0.54, "rev-vdW-DF2": -0.51, "RPBE-D3": -0.63, "HSE06-D3": -0.79, "ωB97M-V": -0.66}, "agreement": "The 5 functionals agree on the sign. They span 0.28 eV, or 52% of r²SCAN+rVV10's value.", "log10_of_the_desorption_rate_per_s": {"about": "Only an estimate, which takes the binding energy for the barrier. Its prefactor of 1e16 per second is assumed, and could be off by two or three powers of ten. Each 0.1 eV of error in the energy is about another, and r²SCAN+rVV10 mostly binds too strongly, so the true rate is probably higher, and may lie outside the range. A reaction may come first.", "150 °C": {"r²SCAN+rVV10": 10, "range_over_the_functionals": [7, 10]}, "300 °C": {"r²SCAN+rVV10": 11, "range_over_the_functionals": [9, 12]}}, "in_r²SCAN+rVV10": {"geometry": {"about": "A bond here is a distance within 0.4 Å of the sum of two covalent radii, or 0.3 Å with H.", "binding": "No atom of it is within bonding distance of the surface, and it has no ordinary hydrogen bond.", "pair_that_comes_nearest_to_a_bond_ang": {"adsorbate H to surface Se": 2.99}, "height_of_its_lowest_N_over_the_outermost_Se_ang": 3.28, "its_most_changed_bonds_free_and_adsorbed_ang": {"Si–N": [[1.735, 1.746]]}, "largest_move_in_the_slab_but_for_H_ang": {"Se": 0.01}, "shortest_distance_to_its_periodic_images_ang": 7.49}, "parts_of_the_energy_eV": {"straining_the_slab": 0.0, "straining_the_adsorbate": 0.01, "joining_the_two_in_those_shapes": -0.55}, "rVV10's_term_within_the_whole_eV": -0.41, "bader_charges_e": {"net_on_the_adsorbate's_atoms": -0.01}, "dipole_of_the_free_adsorbate_debye": 0.21, "shift_of_the_vacuum_level_on_adsorption_eV": -0.19, "structure": {"about": "In Å, from the slab's nearest atom, with z along the outward normal.", "cell_ang": [[13.222, 0.0, 0.0], [-6.611, 11.45, 0.0], [0.0, 0.0, 24.0]], "adsorbate": ["Si 1.62 -0.92 4.01", "C 3.17 -1.81 3.48", "H 3.19 -1.96 2.40", "H 4.05 -1.22 3.75", "H 3.28 -2.79 3.96", "C 1.64 0.86 3.46", "H 1.55 0.94 2.38", "H 2.59 1.33 3.75", "H 0.84 1.45 3.91", "C 1.51 -0.97 5.89", "H 0.61 -0.47 6.25", "H 2.37 -0.47 6.34", "H 1.49 -2.00 6.26", "C 0.14 -3.16 3.43", "N 0.24 -1.71 3.28", "C -1.05 -1.07 3.41", "H 1.11 -3.63 3.26", "H -0.56 -3.56 2.69", "H -0.23 -3.46 4.42", "H -0.97 0.00 3.22", "H -1.51 -1.22 4.40", "H -1.75 -1.48 2.67"], "nearest_atoms_of_the_slab": ["Se 0.00 0.00 0.00", "Se 1.65 -2.86 0.00", "Se -1.65 -2.86 -0.01", "Se 1.66 2.87 0.00", "Se 3.31 0.01 0.00", "Se 4.96 -2.86 0.00", "Se -3.30 0.01 0.00", "Se 0.00 -5.72 0.00", "Mo 1.65 0.96 -1.65", "Mo 3.31 -1.90 -1.65"]}}, "orbital_levels_from_the_vacuum_eV": {"about": "A thin slab's edges differ from a thick crystal's, and may be those of either face. An empty level within 1.2 eV of the vacuum is left out.", "r²SCAN+rVV10": {"clean_slab_over_the_whole_zone": {"highest_filled": -5.58, "lowest_empty": -4.02}, "free_adsorbate": {"highest_filled": -4.97}, "with_the_adsorbate_on_the_mesh": {"highest_filled": -5.14, "lowest_empty": -3.78, "shares_of_those_on_the_adsorbate": [0.96, 0.0]}}, "HSE06": {"clean_slab_over_the_whole_zone": {"highest_filled": -5.73, "lowest_empty": -3.82}, "free_adsorbate": {"highest_filled": -5.67}, "with_the_adsorbate_on_the_mesh": {"highest_filled": -5.61, "lowest_empty": -3.6, "shares_of_those_on_the_adsorbate": [0.01, 0.0]}}}, "runs_below": "They are those on the slab with its adsorbate, and any that ran out of memory. The references' had like inputs, and are left out with their warnings. The first steps were stopped after six on purpose, which the DFT code can call a failure.", "run_times": ["relaxations with a learned potential, and not DFT (70 atoms): 48 s on one shared H100.", "search for poses with the learned potential PET-MAD-S 1.6.0 and D3 (70 atoms): 672 s on 16 vCPUs (Intel Xeon).", "r²SCAN+rVV10 first steps from several poses in the DFT code, 3 runs (70 atoms): 614 to 1,571 s each on 8 vCPUs (Intel Xeon).", "r²SCAN+rVV10 relaxation (70 atoms): 150 s on 8 vCPUs (Intel Xeon).", "r²SCAN+rVV10 single point, 2 runs (70 atoms): 504 to 950 s each on 16 vCPUs (AMD EPYC, Intel Xeon).", "rev-vdW-DF2 and RPBE single points (70 atoms): 86 s on 8 vCPUs (AMD EPYC).", "run in the DFT code that needed more memory, 2 runs: 504 to 1,355 s each on 8 vCPUs (AMD EPYC, Intel Xeon).", "HSE06 single point (70 atoms): 677 s on 16 vCPUs (AMD EPYC).", "ωB97M-V single point (70 atoms): 7,126 s on 16 vCPUs (Intel Xeon)."]}